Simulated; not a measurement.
{"formula": "Ti3TcZn2", "space_group": "P4/mmm", "property": "optical response and colour of a metal", "method": {"name": "r²SCAN", "program": "dft", "known_error": "In our tests on 21 metals, its reflectance near 633 nm missed the measured one by 4 percentage points in the median, but by 19 to 28 in copper, TiN and AuAl₂, and in an earlier test by 38 in VN."}, "notes": ["The spectrum is that of independent particles, without local fields or spin–orbit coupling. The free electrons' damping isn't calculated, but taken as 0.1 eV. The transitions between bands are smeared by 0.1 eV, and their lifetimes, which would smooth peaks and dips, are left out.", "A reflectance is a flat surface's at normal incidence, and the colour is that of its mirror reflection in daylight. They and ε are means over polarisations. The film is free-standing and has that mean ε, and the sunlight is AM1.5G. The sphere is far smaller than the wavelength, and a value for a range is a mean over photon energy.", "These are the figures of the magnetic order that is given, and can change much with that order. The plasma energy and colour can be far off if the moments are false. Its magnetic order, with its orbitals, has less symmetry than the structure, and so adds to any difference between polarisations. Domains, or warmth, would average that part out.", "The lowest plasmon is taken as the first energy at which ε₁ rises through zero with an ε₂ under 2, or under 5 if that zero is sharp. The strongest peak of energy loss can lie far higher. Over 8 eV ε₁ often grazes zero, so the plasmon can be many eV wide, and another zero could have counted. Its energy hasn't been tested against measurement."], "caution": "The crystal's structure or ground state is in some doubt; see the notes after the results.", "values": {"unscreened_plasma_energy_of_free_electrons_eV": 2.88, "polarisation_of_plasmon_and_onset": "across c", "lowest_plasmon_eV": 15.38, "interband_onset_eV": null, "reflectance_percent": {"450 nm": 53, "550 nm": 55, "633 nm": 52, "650 nm": 51}, "permittivity_at_633_nm": {"ε1": 12, "ε2": 23}, "interband_ε2": {"0.5 eV": 45, "0.75 eV": 31, "1 eV": 23, "1.25 eV": 23, "1.5 eV": 24, "2 eV": 24, "3 eV": 20, "5 eV": 8.1}, "colour_CIELAB": {"L*": 78, "a*": -2, "b*": 1, "C*": 2}, "sunlight_absorbed_by_an_opaque_piece_percent": 46, "daylight_through_a_10_nm_film_percent": 17, "width_of_hyperbolic_range_eV": null, "absorption_of_a_small_sphere_in_water_um2_per_um3": {"400 to 700 nm": 10, "700 to 1350 nm": 4.4}, "mean_interband_ε2_from_800_to_2500_nm": 27}, "structure": {"cell": {"a": 3.149, "c": 9.2}, "sites": [["Ti", "1a", 0, 0, 0], ["Ti", "2g", 0, 0, 0.3425], ["Tc", "1d", 0.5, 0.5, 0.5], ["Zn", "2h", 0.5, 0.5, 0.1715]], "relaxed_in": "r²SCAN", "starting_structure": "a calculated one from the Open Quantum Materials Database"}, "ground_state": {"method": "r²SCAN", "program": "dft", "energy_above_hull_meV_per_atom": 5, "magnetic_order": "antiferromagnetic", "kind_of_order_is_decided_in_this_method": false}, "notes_on_the_results": {"notes": ["The free electrons' plasma energy is 2.88 eV (3.2 across c and 2.2 along c). The plasmon is given for light polarised across c, where the crystal conducts best. That polarisation's ε₁ first rises through zero at 0.71 eV, but with an ε₂ of 29 that is too damped to count as a plasmon. The lowest zero that is sharp, or has little loss, is the plasmon at 15.38 eV.", "For light polarised across c, the ε₂ of the transitions between bands is already over 1 at 0.3 eV, the lowest energy that is looked at, so no onset is given. A clear window, in which it stays under 1 just above the plasmon, is looked for only where the plasmon lies under 5 eV.", "At 633 nm, depending on the polarisation, it reflects 53% across c and 49% along c, a contrast of 4 points.", "The absorption of a small sphere of it in water has no strong, clear peak between 0.5 and 5 eV, but rises to 66 μm² per μm³ by 5 eV. The sphere's plasmon needs ε₁ near −3.5 and a small ε₂.", "From 3.24 eV to 3.57 eV, ε₁ is negative for one polarisation and positive for another, and that is the widest of several such stretches. But to count as hyperbolic it has to be larger in size than ε₂ in both, and no such range is 0.05 eV wide. Within that stretch it comes nearest at 3.50 eV, where ε is −0.64 + 19i across c and 0.82 + 20i along c.", "The order of its spins splits polarisations that the structure makes alike, so its contrast between polarisations and any hyperbolic range may owe something to that order, and aren't given as values.", "The remaining notes are on the crystal's structure and ground state.", "The magnetic order is undecided, since the lowest states are too close to rank with confidence. DFT often gives a metal weak moments that the real one lacks, so this one's may not be real.", "In its magnetic order, a distortion strains the crystal by up to 0.3%, which is averaged out in the structure that is given."]}, "run_times": {"this_property": ["r²SCAN single point with independent-particle optics (12 atoms, 512 k-points, 172 bands, k·p interpolation between the k-points, spin-polarised): 71 s on 16 vCPUs (AMD EPYC)."]}}